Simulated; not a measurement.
{"what": "Modifying a surface, as before an etch: added HF, on a rearranged form of amorphous SiO₂ with free OH", "coverage": "4 HF molecules in the cell, which is 2.8 per nm²", "series": "The coverage changes, through 1, 2, 4, 6 and 8 in the cell.", "method": "Plane-wave PAW DFT in our DFT code, with a smooth cutoff centred on 570 eV, a Γ-centred 2×2 mesh, a dipole correction, and Gaussian smearing of 0.02 eV, extrapolated to zero. Slabs and gases were relaxed in r²SCAN+rVV10. RPBE, rev-vdW-DF2 and HSE06 are single points on the r²SCAN+rVV10 structures and lattice, and of those only rev-vdW-DF2 has dispersion. The cell keeps the untreated lattice, so a modified layer can be strained. Energies have no zero-point, thermal or spin–orbit terms, and none is a barrier. Each slab's energy had a search for lower electronic states, spin-polarised ones included (a lighter one in HSE06). Each gas is the lowest of a few shapes, in each functional's own lowest spin, which needn't be the measured ground state.", "starting_surface": "H₈O₅₈Si₂₉, over 145.1 Å². The slab was cut from a glass that the learned potential PET-MAD-S 1.6 quenched from the melt, and that r²SCAN+rVV10 relaxed to zero stress. Its lower part is held, and the cut bonds there are capped with H or OH. That potential chose which silanols to condense, and annealed the top, and r²SCAN+rVV10 then chose among several forms. This is one patch of 1.5 nm² of one glass, whose sites differ from each other and from other patches'. It has strained small rings, and hollows about 5 Å deep. Its two silanols are a vicinal pair, with no hydrogen bond. One top Si is strongly flattened, and may be unusually reactive. All that, and any count in its name, describes the surface as it was first made. A further search with nothing added, on learned potentials and then in DFT, found a rearranged form, which is the start here. Its energy against the first, in eV a cell, is -2.41 in r²SCAN+rVV10, -2.19 in RPBE and -2.13 in rev-vdW-DF2. Back bonds broken: 4 Si–O. New ones: 4 Si–O. Pairs of tetrahedra that share an edge, which may be unusually reactive: 1, against 0 at first. Atoms other than H, N, O, S and halogens that lie over 1.2 Å from the first places that they best match: 4 Si (up to 2.7 Å; 1 lifted, by up to 1.6). Its top, from which heights count, lies 1.7 Å above the first form's. A real surface needn't have this form.", "search": "Basin hopping with short anneals, on the learned potentials PET-MAD-XS and PET-MAD-S (1.6), which have no spin, tried 5,022 structures, with the added atoms on the surface, in its bonds and beneath it. From the lowest, 200 more were tried on another learned potential. The lowest from a search that began on the surface as it was first made was a start and a candidate too. The lowest structures at a neighbouring coverage (after a further search) and with other added elements were also tried here, first on a learned potential. The structure shown was missed by this coverage's own search, and made from the lowest with another element in the added one's place. The surface's own atoms could move, but none was added or lost. A structure didn't count if a molecule had come off (but for a hydride that hydrogen bonds hold), if two like added atoms had bonded, if one lay among the held atoms, or if it stood over 6 Å above the starting top. DFT calculated 30 of them and relaxed 23, with PET-MAD-S choosing the optimiser's steps. The lowest in this cell needn't be the real surface's form, nor one that it can reach.", "known_errors": "This surface's values haven't been checked against measurements. On elemental metals, r²SCAN+rVV10 overbound 14 measured adatoms by a mean 12% of their bonds (0.41 eV), and RPBE erred by 5%. Against nine measured enthalpies of reactions among main-group gases, the bare electronic energies were off by a mean 2% (0.16 eV) in r²SCAN+rVV10, 8% in RPBE, 5% in rev-vdW-DF2 and 2% in HSE06. Against four of tungsten's fluorides, which also lack spin–orbit coupling, r²SCAN+rVV10 overbound by a mean 7% (0.9 eV). Removal energies haven't been checked against measurements, and aren't etch rates. They can jump by several eV between coverages, with how well the hole heals. Of about 1,600 whose remaining atoms another calculation also reached, a fifth were over 10% lower with the rest in its lowest known form. RPBE's removal energies can be far below the others'. In one test each on Si, TiN and HfO₂, relaxing the slabs in RPBE at its own volume raised them by 1, 5 and 19% (up to 0.65 eV), which closed under a fifth of that difference. A second search, twice as hard and from another seed, ended over 0.05 eV a cell above or below the first in 3 of 78 plain overlayers, and in 33 of 76 rebuilt layers. Those 33 differed by a median 3% of the mean reaction energy (0.04 eV), and four by over 10%. On the same structures and one k-point, VASP differed from our DFT code by a mean 0.7% in both 173 reaction energies (0.01 eV) and 100 removal energies (0.03 eV). Lower structures can still have been missed. A rebuilt layer's shift of levels depends on the structure that its search ended in, which all the methods share. In 76 such layers a second search moved it by a mean 22% (0.24 eV) in r²SCAN+rVV10, and by up to 2 eV, with a change of sign. It moved 78 plain overlayers' shifts by a mean 4%, and seven of those by 0.05 to 0.5 eV.", "lowest_structure_in_r²SCAN+rVV10": "Back bonds broken in the cell: 8. Added atoms that lie beneath a neighbour, other than H on N, O or a halogen: 0. Atoms other than H, N, O, S and halogens that lie over 1.2 Å from the starting places that they best match: 7 Si (up to 2.9 Å). Still whole: 0 of the 4 HF. New bonds among the surface's own atoms: 4 Si–O. These changes count from the rearranged start. Of the back bonds of the surface as it was first made it breaks fewer (6), so some may only undo that rearrangement. Formed, and still on the surface: 1 H₂O.", "reaction_energies_eV (negative is downhill)": [{"reaction": "HF(g) → HF(surface, split or whole)", "mean_from_the_starting_surface": {"r²SCAN+rVV10": -1.81, "RPBE": -1.46, "rev-vdW-DF2": -1.67, "HSE06": -1.66}, "methods_on_its_sign": "they agree", "mean_from_2_to_4_in_the_cell": {"r²SCAN+rVV10": -1.19, "RPBE": -0.82, "rev-vdW-DF2": -1.09, "HSE06": -1.01}}], "taking_off_an_atom": {"about": "The energy to take one atom of the surface into the gas, alone or with ligands from within 5 Å. PET-MAD-S ranked up to 12 unlike atoms that have enough within that reach, mostly with only their own and the nearest others, and DFT relaxed what the easiest of those left behind. That had no further search, so each value is an upper bound on its reaction's energy in this cell. A lone atom was taken from a modified site. Bonds and moves are net changes, since a like atom can drop into the hole. Only these products were tried.", "from_this_surface": [{"leaves_as": "H₂O(g)", "its_unpaired_electrons_in_r²SCAN+rVV10": 0, "energy_eV": {"r²SCAN+rVV10": 0.9, "RPBE": 0.33, "rev-vdW-DF2": 0.85, "HSE06": 0.61}, "methods_on_the_sign": "they agree", "its_ligands": "It had 2 of its 2 ligands already.", "atoms_tried": 12, "largest_move_of_the_rest_Å": 0.6}]}, "the_modified_layer": {"about": "All in r²SCAN+rVV10, as means over each group. For the surface's own atoms, two numbers are the values before and after the modification. Bonds are judged by distance. A back bond joins two of the starting surface's atoms, other than H and terminal groups, and counts as broken once it's 25% longer or another atom has gone into it. ICOHP (more negative for a stronger covalent bond, and not a bond energy) and the bond order ICOBI come from our DFT code's own, still provisional projection, and compare only between bonds of the same elements. Bader's charges are left out where their basins are in doubt. Löwdin's depend on the projection, and show only trends.", "added_atoms": [{"atoms": "4 F, bonded to 1 Si", "height_over_those_Å": 0.78, "Bader_charge_e": -0.86, "Löwdin_charge_e": -0.48, "F–Si": {"length_Å": 1.573, "ICOHP_eV": -9.08, "ICOBI": 0.68}}, {"atoms": "4 H, bonded to 1 O", "height_over_those_Å": -0.1, "Bader_charge_e": 0.64, "Löwdin_charge_e": 0.42, "H–O": {"length_Å": 0.971, "ICOHP_eV": -9.4, "ICOBI": 0.75}}], "lowest_and_highest_added_atom_over_the_starting_top_Å": [-3.73, -0.89], "mean_distance_to_the_nearest_like_added_atom_Å": {"H": 2.31, "F": 4.2}, "the_surface's_atoms": [{"atoms": "2 O, bonded to 1 H of the added atoms", "rise_Å": 0.4, "Bader_charge_e": [-1.67, -1.49], "change_of_Löwdin_charge_e": 0.04, "back_bonds_an_atom": {"before": 2.0, "kept": 1.0, "broken": 1.0}, "kept_back_bonds": {"to": "Si", "length_Å": [1.631, 1.607], "ICOHP_eV": [-8.93, -9.51], "ICOBI": [0.757, 0.839]}}, {"atoms": "1 O, bonded to 2 H of the added atoms", "rise_Å": -0.33, "Bader_charge_e": [-1.66, -1.23], "change_of_Löwdin_charge_e": 0.14, "back_bonds_an_atom": {"before": 2.0, "kept": 0.0, "broken": 2.0}}, {"atoms": "4 Si, bonded to 1 F of the added atoms", "rise_Å": 0.3, "Bader_charge_e": [3.34, 3.36], "change_of_Löwdin_charge_e": 0.08, "back_bonds_an_atom": {"before": 3.8, "kept": 2.2, "broken": 1.5, "new": {"O": 0.5}}, "kept_back_bonds": {"to": "O", "length_Å": [1.633, 1.615], "ICOHP_eV": [-8.8, -9.08], "ICOBI": [0.754, 0.776]}}], "broken_back_bonds_in_the_cell": 8, "held_by_hydrogen_bonds_alone": {"H₂O": 1}}, "levels_eV": {"about": "The edges are the highest filled and lowest empty levels on the mesh, from the vacuum over the top face. The whole slab's are often states of its untreated back, so the upper half's take only levels with a third or more of their weight above about the starting slab's middle, and can jump by 1 eV or more as a level crosses that share. They are a thin slab's, which may be surface states, and aren't the bulk's ionisation energy or electron affinity.", "edges": {"r²SCAN+rVV10": {"before": {"whole_slab": [-8.29, -1.95], "upper_half": [-8.29, -1.95]}, "after": {"whole_slab": [-8.6, -2.2], "upper_half": [-8.6, -2.2]}}, "HSE06": {"before": {"whole_slab": [-9.2, -1.76], "upper_half": [-9.2, -1.76]}, "after": {"whole_slab": [-9.58, -2.02], "upper_half": [-9.58, -1.69]}}}, "rise_of_the_vacuum_level_over_the_held_atoms'_potential": {"r²SCAN+rVV10": 0.38, "RPBE": 0.37, "rev-vdW-DF2": 0.37, "HSE06": 0.39}}, "other_structures": {"others_that_r²SCAN+rVV10_relaxed_to_within_0.01_to_0.2_eV_a_cell": 3, "some_with_other_sites_or_bonds (which needn't be the next lowest)": [{"r²SCAN+rVV10_energy_above_this_one_eV_a_cell": 0.22, "added_atoms": "4 F bonded to 1 Si; 4 H bonded to 1 O. Broken bonds of the surface's own: 7. New ones: 4."}, {"r²SCAN+rVV10_energy_above_this_one_eV_a_cell": 0.39, "added_atoms": "4 F bonded to 1 Si; 4 H bonded to 1 O. Broken bonds of the surface's own: 8. New ones: 3."}]}, "structure": {"about": "Relaxed in r²SCAN+rVV10, in Cartesian Å, and without its 44 deepest atoms.", "cell": [[12.048, 0.0, 0.0], [-0.184, 12.041, 0.0], [0.0, 0.0, 30.0]], "added": ["F 2.47 6.47 12.85", "F 11.53 1.08 11.59", "H 8.43 1.36 11.55", "H 6.91 6.97 11.50", "H 8.02 10.85 11.30", "F 4.80 3.54 11.00", "F 9.46 4.72 10.98", "H 8.00 10.04 10.00"], "others": ["H 7.45 3.46 12.07", "O 7.12 2.60 11.78", "O 7.61 6.30 11.61", "O 0.52 7.57 11.54", "Si 2.10 7.19 11.51", "O 3.03 8.49 11.34", "O 5.68 8.46 11.32", "O 8.96 0.59 11.28", "H 6.47 9.07 11.26", "O 7.76 9.99 10.94", "O 10.00 7.27 10.78", "O 4.37 10.71 10.77", "Si 4.36 9.09 10.64", "Si 8.85 6.13 10.61", "Si 5.99 2.60 10.61", "Si 10.39 0.73 10.55", "O 5.49 1.08 10.44", "Si 11.51 7.58 10.31", "O 2.34 6.18 10.26", "O 10.51 11.32 9.91", "Si 4.61 11.88 9.69", "O 11.67 9.01 9.60", "O 10.45 1.89 9.43", "O 11.95 6.37 9.30", "O 6.60 3.16 9.22", "O 3.38 0.32 9.09", "O 8.38 6.03 9.06", "O 4.28 8.80 9.03", "Si 1.42 5.95 8.94", "Si 11.46 10.46 8.93", "O 0.80 11.26 8.72", "O 5.57 11.33 8.48", "O 1.58 4.42 8.46", "O 6.66 7.94 8.45", "O 7.69 0.94 8.24", "Si 2.06 0.28 8.15", "O 8.12 10.44 8.11", "O 1.44 1.77 8.10", "Si 7.40 2.51 7.98", "Si 7.94 7.09 7.93", "Si 10.24 2.39 7.92", "Si 5.21 8.25 7.84", "O 8.84 3.20 7.79", "O 1.88 6.98 7.77", "Si 6.98 11.54 7.72", "O 9.20 8.08 7.71", "Si 1.03 3.23 7.52", "O 10.69 10.23 7.51", "O 11.47 3.35 7.48", "O 4.49 6.90 7.26", "Si 9.23 9.62 7.22"]}, "run_times": ["r²SCAN+rVV10 relaxation of the starting surface in our DFT code, with other functionals' single points, 2 runs (95 atoms): 413 to 640 s each on 16 vCPUs (AMD EPYC, Intel Xeon).", "r²SCAN+rVV10 relaxations of a gas in our DFT code, with other functionals' single points, 2 runs (2 to 3 atoms): 800 to 1,851 s each on 8 vCPUs (AMD EPYC).", "relaxations with the treatment undone, on the learned potential PET-MAD-S (1.6): 29 s on 16 vCPUs (AMD EPYC 9755).", "HSE06 single points in our DFT code, from r²SCAN+rVV10's states (95 atoms): 1,541 s on 32 vCPUs (AMD EPYC 9755).", "basin hopping on the learned potentials PET-MAD-XS and PET-MAD-S (1.6), 6 runs (103 atoms): 1,463 to 3,115 s each on 16 vCPUs (AMD EPYC, Intel Xeon).", "random changes to structures, with no calculation: 7 s on 4 vCPUs (AMD EPYC).", "relaxations with a learned potential, and not DFT, 4 runs (103 atoms): 2 to 34 s each on one shared H100.", "r²SCAN+rVV10 relaxations of a coverage's candidates in our DFT code, with other functionals' single points, 3 runs (103 atoms): 967 to 2,815 s each on 16 vCPUs (Intel Xeon, Intel Xeon Platinum 8375C).", "r²SCAN+rVV10 relaxations of the surfaces that products leave behind, in our DFT code, with other functionals' single points (100 atoms): 563 s on 16 vCPUs (AMD EPYC).", "HSE06 single points in our DFT code, from r²SCAN+rVV10's states (103 atoms): 54 s on one H100."]}